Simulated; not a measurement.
{"formula": "Ba3In2O6", "space_group": "I4/mmm", "property": "point defect", "of": {"defect": "Sn on In's site"}, "method": {"name": "DD-RSH-CAM supercell at one k-point, with the atoms held where r²SCAN left them after a search in PBEsol, and corrected for its size", "program": "VASP 6.6.1, with our DFT code for the band gap and the permittivities, and pydefect 0.10.1 for the correction", "known_error": "Seventeen donors' levels were 0.19 eV from measured ones on average, but the six deeper than 0.1 eV were 0.4 off and the worst 1.7."}, "notes": ["Charges from +1 to −1 were calculated, in a supercell of 99 atoms whose images lie 12.6 Å apart. There, at one mean-value k-point, away from Γ, VASP relaxed eight defect structures with PBEsol, and then, with r²SCAN, the best at each charge that the defect held. A relaxation stops, often at its first step in the second functional, once it is predicted to gain under 4 meV more in the first or 8 meV in the second, and that gain is counted. One that runs out of steps may have up to 50 meV left. The size correction (after Kumagai and Oba) uses a static permittivity of 17 to 25 by axis.", "Only the nearest neighbours are listed, so longer bonds may be left out.", "The remaining notes are on the crystal's structure and ground state.", "The gap of an oxide of Zn, Cd, In or tetravalent Sn in r²SCAN is often half the real one."], "caution": "Some of these results are doubtful; see the notes after them.", "structure": {"cell": {"a": 4.203, "c": 21.653}, "sites": [["Ba", "2a", 0, 0, 0], ["Ba", "4e", 0, 0, 0.1831], ["In", "4e", 0, 0, 0.3977], ["O", "4e", 0, 0, 0.3016], ["O", "8g", 0, 0.5, 0.084]], "relaxed_in": "r²SCAN", "starting_structure": "a measured one from the Crystallography Open Database"}, "values": {"host_band_gap_eV": 3.1, "stable_charges": [1, 0], "transition_levels": [{"charges": "+1/0", "above_valence_band_eV": 3.09, "below_conduction_band_eV": 0.01, "kind": "shallow donor"}]}, "ground_state": {"method": "r²SCAN", "program": "our DFT code", "energy_above_hull_meV_per_atom": 0, "magnetic_order": "none"}, "notes_on_the_results": {"notes": ["VASP then ran DD-RSH-CAM on two of the defect's structures and on the perfect cell, with the atoms held. Those are the states that were stable in r²SCAN or might become so, and the hybrid hasn't tested any other charge. The valence-band top is the perfect cell's highest level, moved by r²SCAN's step from its k-point to the true top, and the gap of 3.1 eV is DD-RSH-CAM's by our DFT code. DD-RSH-CAM's share of exact exchange falls from 100% at short range to 24% at long range, which is the inverse of the crystal's electronic permittivity, and is half way between at 0.4 Å.", "As the Fermi level rises through the gap, the defect's charge goes from +1 to 0. (+1/0) is shallow: no deeper state of its electron was found, and a hydrogen-like model with a calculated band mass of 0.37 free-electron masses binds it by roughly 0.01 eV. No negative state was found to be stable in the gap.", "Counting from the valence-band top, the study from r²SCAN's energies, in HSE06's gap of 2.1 eV, has (+1/0) shallow, about 0.01 eV from the conduction-band bottom by a hydrogen-like model.", "At a charge of +1, it has 5 O at 1.99 to 2.05 Å, where In had 5 O at 2.08 to 2.14 Å.", "In DD-RSH-CAM some of the charge is in a band at a charge of 0, so that state is left out.", "At a charge of −1 the extra electrons spread widely from each of the search's usual starting structures that settled in PBEsol, whose conduction band lies too low. So four distorted starting structures were relaxed again at a k-point where that band lies 0.74 eV higher. The lowest structure that kept those electrons localised gave no such state back at the usual k-point, with its atoms held. A DX centre isn't ruled out.", "These further numbers aren't settled. A state at a charge of 0 isn't counted, since some of the charge is in a band. If it is counted, then by DD-RSH-CAM's own states, at +1 and 0, (+1/0) lies 0.11 eV below the conduction-band bottom. The energy of so spread an electron depends on the cell. At its one k-point, the perfect crystal's lowest empty level lies 0.42 eV above the conduction-band bottom, and the electron gains up to 0.35 eV by exchange with itself.", "A shallow level's depth isn't the hybrid's own, since the model takes its mass and permittivity from the study in r²SCAN. In our tests on nine oxides of Zn, Cd or main-group metals, DD-RSH-CAM's gap was always wider than the measured one, by 0.7 eV on average. So this gap may be too wide, and levels may lie nearer one edge or both than is given."]}, "run_times": {"this_property": ["Our DFT code, r²SCAN DFPT permittivity and Born charges with their ground state (11 atoms, 100 k-points, further k-points of its own for the field's response): 10 s on 16 vCPUs (AMD EPYC).", "Our DFT code, RPA@r²SCAN dielectric matrix at one q-point with its ground state (11 atoms, 9 k-points, 798 empty bands, 150 eV screening cutoff): 16 s on 16 vCPUs (AMD EPYC).", "Our DFT code, DD-RSH-CAM single point (11 atoms, 147 k-points): 66 s on 16 vCPUs (AMD EPYC).", "Our DFT code, DD-RSH-CAM's screened stand-in single point with band energies (11 atoms, 147 k-points, bands at 2 k-points): 2.4 min on 16 vCPUs (AMD EPYC).", "Our DFT code, r²SCAN single point (11 atoms, 64 k-points): 6 s on 4 vCPUs (AMD EPYC).", "Our DFT code, HSE06 single point with band energies (11 atoms, 147 k-points, bands at 2 k-points): 84 s on 16 vCPUs (AMD EPYC).", "Our DFT code, r²SCAN single point with band energies (11 atoms, 147 k-points, bands at 4 k-points): 22 s on 4 vCPUs (Intel Xeon).", "Our DFT code, r²SCAN DFPT Γ-point phonons, permittivity and Born charges with their ground state (11 atoms, 100 k-points, further k-points of its own for the field's response): 35 s on 16 vCPUs (AMD EPYC).", "pydefect, finite-size charge corrections, 10 runs: 2 to 3 s each on 4 vCPUs, summing to 23 s.", "Its runs, timed or not, include those on the perfect crystal, and the semilocal search for the defect's structures."]}}